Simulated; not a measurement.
{"title": "B₂H₆(g) → BH₃* + BH₃(g), at the two atoms of one dimer (bare Si and bare Si) on otherwise H-covered Si(001)-2×1, with one Ga atom just under the site", "sort": "dissociative adsorption", "process": "epitaxy on Si from the vapour, or its doping, pretreatment or contamination", "equation": "B₂H₆(g) → BH₃* + BH₃(g)", "surface": "H-covered Si(001)-2×1, with one Ga atom just under the site: rows of dimers, eight to a cell. Each dangling bond bears H, except at the reacting site. The site is the two atoms of one dimer (Si and Si), which are bare. What it costs to uncover a site isn't counted. In the equation, * marks a group on the surface.", "molecules": ["diborane"], "series": [{"series": "dissociative adsorption, as a guest atom changes (reaction: B₂H₆(g) → BH₃* + BH₃(g); crystal: Si; face: (001)-2×1; cover of the other sites: H; at the two atoms of one dimer (bare Si and bare Si))", "what_changes": "a guest atom", "here": "with one Ga atom just under the site"}, {"series": "dissociative adsorption, as the reaction changes (crystal: Si; face: (001)-2×1; cover of the other sites: H; a guest atom: with one Ga atom just under the site; at the two atoms of one dimer (bare Si and bare Si))", "what_changes": "the reaction", "here": "B₂H₆(g) → BH₃* + BH₃(g)"}], "method": {"slab": "The slab has 7 atomic layers, and was built at the bulk's r²SCAN+rVV10 lattice constants. Its lowest two layers are held, as is the underside's ending of H. The top's reconstruction and cover were chosen, and weren't tested against others. For this record DFT relaxed all but the 64 held atoms of the slab's 158 (GaSi₁₁₁H₄₆), in a periodic cell of 15.37 by 15.37 Å at 90° (2.36 nm²) that is 27.5 Å high.", "dft": "Plane-wave PAW DFT in our DFT code, with a cutoff of 510 eV (around which the plane waves fade out), the single k-point (0.25, 0.25), Gaussian smearing of 0.02 eV and a dipole correction. Each gas is one molecule in a box, at the same cutoff. Structures were converged on r²SCAN+rVV10's own forces, to 0.03 eV/Å unless a doubt says otherwise, by our optimiser, in which a learned potential only chooses the next point. Each energy is then a single point with a search for lower electronic states, magnetic ones included. The values in HSE06-D3(BJ), rev-vdW-DF2 and RPBE are such single points on r²SCAN+rVV10's structures, and not those methods' own minima or saddles. RPBE has no dispersion term, so can put a state that dispersion binds, as it does a large adsorbed molecule, far too high.", "search": "Paths were searched with the potential PET-MAD (PET-MAD-S 1.6, learned from r²SCAN without spin), with D3(BJ) added. From 2 choices of reacting atoms it relaxed 363 poses with the bonds half made, tried to climb from 45 of them to saddles, and drove the bonds from 30 other starts, and found 20 paths, repeats included. 3 of the lowest paths were then tried in DFT. The record gives one that runs downhill from the gas if there is one, and otherwise the lowest, preferring those without side reactions. A lower path, or another reaction altogether, may exist. Any barrier between the gas and the path's start wasn't searched for in DFT.", "zero_point_terms": "They are harmonic, from the vibrations of 12 atoms at and around the reacting bonds, with all the others held. Each is for r²SCAN+rVV10's own states, and needn't suit a method whose value is between others.", "warnings": "The optimiser's points go through the program's interface for dynamics, which can warn of a trajectory's energy whenever the search jumps to an unrelated structure. A real change of electronic state at a given structure shows against its single point, and is then listed as a doubt."}, "known_errors": ["This sort of step missed our check against measurements. Against 3 measured activation energies of hydrides' and HCl's sticking on Si(001) and Ge(001), with zero-point terms added and the lowest of our mechanisms for each, r²SCAN+rVV10 was off by 0.33 eV on average (98% of their mean size), and too low in each. On the same structures the error was 0.26 eV (77%) in HSE06-D3(BJ), 0.21 eV (62%) in rev-vdW-DF2, 0.19 eV (57%) in RPBE. An apparent activation energy of sticking is only a rough measure of the saddle's energy from the gas.", "In 94 random steps of this kind, a second search with two to four times the tries found a path more than 0.1 eV lower, or one with no barrier, in 6, where barriers averaged 1.0 eV. Six slower ones hadn't ended, and neither search can find a mechanism that wasn't among its routes.", "On our structures, mostly of non-metals, VASP's single points repeated 133 of r²SCAN+rVV10's barriers to 0.008 eV on average (1% of their mean size), and 159 reaction energies to 0.012 eV (1%). A finer k-mesh moved such values by under 0.01 eV on average (under 1%), and by 0.17 eV at most.", "Energies are electronic ones, extrapolated to no smearing, with no zero-point, thermal or entropy terms and no spin–orbit coupling. They hold for this slab and coverage, and the slab's size wasn't varied for this case."], "doubts": ["Some of these results are doubtful; see the notes after them."], "reacting_bonds": {"site_and_mechanism": "one BH₃ stays on a surface Si atom", "bonds_to_form": ["B159–Si12"], "bonds_to_break": ["B159–B160", "B159–H161", "B160–H162"]}, "outcome": "No saddle was found. The atoms were dragged into the product's bonding, and fell out of it when they were let go. So as far as it was followed, the step needs only the rise to the products apart. The rest of the way to the gas wasn't calculated.", "values": [{"quantity": "rise with no saddle", "definition": "The energy of the products apart less that of the adsorbed complex. r²SCAN+rVV10 found no saddle on the way. The other methods didn't test for one.", "eV": null, "withheld_because": ["This path's BH₃ lies well above the lowest product, so a route to that would probably rise much less."]}, {"quantity": "largest rise", "definition": "Each method's own largest rise from one state to a later one, between the reactants and the products, among the states that it calculated. In r²SCAN+rVV10 it's from the adsorbed complex to the products apart.", "eV": null, "withheld_because": ["This path's BH₃ lies well above the lowest product, so a route to that would probably rise much less."]}, {"quantity": "adsorption energy", "definition": "The energy of the adsorbed complex less that of the reactants apart. It's negative where the gas binds, before it reacts. Only places near the reacting sites were searched.", "eV": {"r²SCAN+rVV10": -0.3, "HSE06-D3(BJ)": -0.36, "rev-vdW-DF2": -0.26, "RPBE": 0.2}, "agreement": "The slab's 3 methods with dispersion agree on the sign, and span 0.10 eV, or 33% of r²SCAN+rVV10's value. RPBE, without dispersion, has the opposite sign to r²SCAN+rVV10.", "zero_point_term_to_add_eV": {"r²SCAN+rVV10": 0.02}}, {"quantity": "reaction energy", "definition": "The energy of the products apart less that of the reactants apart. It's negative where the step releases energy. The surface after was relaxed from this path's end, and may not be in its lowest form.", "eV": {"r²SCAN+rVV10": 1.23, "HSE06-D3(BJ)": 1.3, "rev-vdW-DF2": 1.11, "RPBE": 1.29}, "agreement": "The slab's 3 methods with dispersion agree on the sign, and span 0.19 eV, or 15% of r²SCAN+rVV10's value. RPBE, without dispersion, has the same sign as r²SCAN+rVV10.", "zero_point_term_to_add_eV": {"r²SCAN+rVV10": -0.25}}, {"quantity": "reaction energy to the lowest product found", "definition": "The same equation's energy, to the lowest product of a separate search over sites and conformers, which a learned potential proposed and DFT relaxed. No path to that product was calculated. This case's series take this value. Its route or site, before it relaxed: one BH₃ stays on a surface Si atom. In it Si11 is bonded to H162, B159, Si27, Ga23 and Si12; B159 is bonded to H164, H163, H162, Si12 and Si11; H162 is bonded to B159 and Si11.", "eV": {"r²SCAN+rVV10": 0.36, "HSE06-D3(BJ)": 0.48, "rev-vdW-DF2": 0.37, "RPBE": 0.59}, "agreement": "The slab's 3 methods with dispersion agree on the sign, and span 0.12 eV, or 33% of r²SCAN+rVV10's value. RPBE, without dispersion, has the same sign as r²SCAN+rVV10."}], "notes": ["HSE06-D3(BJ)'s values are less sure, since the program warned of the surface after the step (dispersion reference change)."], "states": {"about": "All of these are r²SCAN+rVV10's, unless a key names another method. An atom's number is its place in the cell, and a bonded neighbour is any atom within about 1.3 times the sum of the covalent radii, which at a saddle can be a mere contact. Energies count from the surface before the step, with any arriving gas far away. Stiff vibrations are the harmonic ones above 1300 cm⁻¹, of the atoms around the reacting bonds alone. Bader's charges are left out where their basins were doubtful, and on a slab with covalent bonds between like atoms, where their signs can mislead. Löwdin's are on another scale, and are too positive by the electrons that their orbitals miss, as their mean shows. Atoms' moments are Hirshfeld's. A slab's gap and edges are those of the whole thin slab at its k-points, surface states and underside included, so they aren't the material's own. Those points omit Γ, so they can overstate even the slab's gap, and serve only to compare states. Where a molecule has no bound empty level, its LUMO is a state of its box. The dipole is the whole cell's, and is positive where its positive end is on top.", "in_order": [{"state": "the surface before the step", "is": "a minimum", "bonded_neighbours_Å": {"Si12": "Si28 2.33, Si11 2.34, Si24 2.34"}, "loewdin_charges_e": {"Si12": 0.04, "mean of all atoms": 0.04}, "moments_muB": {"cell": 1.0, "Si12": 0.53}, "gap_eV": {"r²SCAN+rVV10": 0.85, "HSE06-D3(BJ)": 1.17}, "band_edges_from_the_vacuum_eV": {"r²SCAN+rVV10": {"highest_filled": -5.12, "lowest_empty": -4.27}, "HSE06-D3(BJ)": {"highest_filled": -5.29, "lowest_empty": -4.12}}, "dipole_e_Å": 0.23}, {"state": "the arriving gas", "is": "a molecule of B₂H₆", "lengths_Å": {"B159–B160": 1.75, "B159–H161": 1.31, "B160–H162": 1.31}, "stiff_vibrations_per_cm": [1711, 1884, 2027, 2189, 2600, 2614, 2691, 2706], "bonded_neighbours_Å": {"B159": "H163 1.19, H164 1.19, H162 1.31, H161 1.31, B160 1.75", "B160": "H166 1.19, H165 1.19, H161 1.31, H162 1.31, B159 1.75", "H161": "B160 1.31, B159 1.31", "H162": "B159 1.31, B160 1.31"}, "loewdin_charges_e": {"B159": -0.15, "B160": -0.15, "H161": 0.21, "H162": 0.21, "mean of all atoms": 0.05}, "homo_lumo_gap_eV": {"r²SCAN+rVV10": 6.54, "HSE06-D3(BJ)": 7.48}}, {"state": "the adsorbed complex", "is": "a minimum off the path, the lowest that was found with the gas whole, which may lie at another site", "energy_eV": -0.3, "lengths_Å": {"B159–B160": 1.75, "B159–H161": 1.34, "B160–H162": 1.33, "H164–Si11": 1.81, "B159–Si11": 2.46}, "stiff_vibrations_per_cm": [1600, 1758, 2030, 2130, 2186, 2615, 2686, 2717], "bonded_neighbours_Å": {"Si11": "H164 1.81, Si27 2.33, Si12 2.37, Ga23 2.38, B159 2.46", "B159": "H163 1.18, H164 1.25, H162 1.30, H161 1.34, B160 1.75, Si11 2.46", "B160": "H165 1.19, H166 1.19, H161 1.31, H162 1.33, B159 1.75", "H161": "B160 1.31, B159 1.34", "H162": "B159 1.30, B160 1.33", "H164": "B159 1.25, Si11 1.81"}, "loewdin_charges_e": {"Si11": 0.28, "B159": -0.15, "B160": -0.19, "H161": 0.23, "H162": 0.21, "H164": 0.08, "mean of all atoms": 0.04}, "moments_muB": {"cell": 1.0, "Si12": 0.57}, "gap_eV": {"r²SCAN+rVV10": 1.06, "HSE06-D3(BJ)": 1.39}, "dipole_e_Å": 0.44, "other_bonds_since_the_reactants": "Si11–B159 and Si11–H164 formed"}, {"state": "the path's start", "is": "a minimum", "energy_eV": -0.21, "lengths_Å": {"B159–Si12": 3.44, "B159–B160": 1.75, "B159–H161": 1.32, "B160–H162": 1.32}}, {"state": "the path's end", "is": "no minimum, but the point to which the atoms were dragged", "energy_eV": 1.12, "lengths_Å": {"B159–Si12": 2.15, "B159–B160": 3.39, "B159–H161": 3.34, "B160–H162": 2.76}}, {"state": "the surface after the step", "is": "a minimum", "lengths_Å": {"B159–Si12": 2.1}, "stiff_vibrations_per_cm": [2335, 2535, 2612], "bonded_neighbours_Å": {"Si12": "B159 2.10, Si28 2.35, Si24 2.37, Si11 2.37", "B159": "H164 1.20, H163 1.20, H162 1.23, Si12 2.10", "H162": "B159 1.23"}, "loewdin_charges_e": {"Si12": 0.32, "B159": -0.48, "H162": 0.09, "mean of all atoms": 0.04}, "moments_muB": {"cell": 1.0, "B159": 0.27, "Si12": 0.22, "Si24": 0.11}, "gap_eV": {"r²SCAN+rVV10": 0.62, "HSE06-D3(BJ)": 0.99}, "band_edges_from_the_vacuum_eV": {"r²SCAN+rVV10": {"highest_filled": -5.49, "lowest_empty": -4.86}, "HSE06-D3(BJ)": {"highest_filled": -5.71, "lowest_empty": -4.72}}, "dipole_e_Å": -0.06}, {"state": "the leaving gas", "is": "a molecule of BH₃", "stiff_vibrations_per_cm": [2563, 2691, 2692], "bonded_neighbours_Å": {"B160": "H166 1.19, H161 1.19, H165 1.19", "H161": "B160 1.19"}, "loewdin_charges_e": {"B160": 0.02, "H161": 0.06, "mean of all atoms": 0.05}, "homo_lumo_gap_eV": {"r²SCAN+rVV10": 6.27, "HSE06-D3(BJ)": 7.17}}]}, "structures": {"about": "Positions in Å of the reacting groups and the atoms that hold them, with the vacuum along +z. The slab is periodic in its plane, so two bonded atoms may be printed a cell apart. The minima and saddles are r²SCAN+rVV10's.", "the path's start": "Si11 8.53 7.57 14.56; Si12 10.84 7.69 14.86; Si24 11.49 5.71 13.80; Si28 11.47 9.63 13.73; B159 13.16 8.72 17.18; B160 12.87 9.58 18.68; H161 13.96 9.09 18.16; H162 12.06 9.22 17.71; H163 13.43 9.35 16.21; H164 13.09 7.54 17.16; H165 12.95 10.77 18.69; H166 12.60 8.96 19.66", "the surface after the step": "Si11 8.56 7.54 14.55; Si12 10.90 7.67 14.93; Si24 11.50 5.69 13.77; Si28 11.46 9.60 13.72; B159 11.66 7.51 16.87; H162 11.00 8.54 17.00; H163 12.84 7.64 16.75; H164 11.21 6.52 17.38"}, "notes_on_the_results": {"doubts": ["Another proposed path, which might be lower, came to nothing in DFT. The path has a hump, at which no saddle was found."]}, "run_times": ["relaxations with the learned potential PET-MAD and D3(BJ) (158 atoms): 66 s on 8 vCPUs (AMD EPYC).", "search for the step's paths with the learned potential PET-MAD and D3(BJ), 2 runs (166 atoms): 9,843 to 12,105 s each on 16 vCPUs (AMD EPYC).", "r²SCAN+rVV10 relaxation in our DFT code, with the learned potential PET-MAD choosing the steps, 19 runs (158 to 166 atoms): 188 to 1,046 s each on 16 vCPUs (AMD EPYC, AMD EPYC 9755, Intel Xeon).", "r²SCAN+rVV10 single point in our DFT code, with a search for lower electronic states, 21 runs (158 to 166 atoms): 207 to 844 s each on 16 vCPUs (AMD EPYC, AMD EPYC 9755, Intel Xeon, Intel Xeon Platinum 8259CL).", "r²SCAN+rVV10 relaxation of a molecule in our DFT code, with the learned potential PET-MAD choosing the steps, 3 runs (4 to 8 atoms): 16 to 20 s each on 8 vCPUs (AMD EPYC, AMD EPYC 9755).", "r²SCAN+rVV10 single point of a molecule in our DFT code, with a search for lower electronic states, 3 runs (4 to 8 atoms): 19 to 31 s each on 8 vCPUs (AMD EPYC, AMD EPYC 9755).", "r²SCAN+rVV10 search for saddles and their ends in our DFT code, with the learned potential PET-MAD choosing the steps, 2 runs (166 atoms): 14,780 to 15,829 s each on 16 vCPUs (Intel Xeon).", "search for the lowest product with the learned potential PET-MAD and D3(BJ) (166 atoms): 215 s on 16 vCPUs (Intel Xeon).", "rev-vdW-DF2 single point of a molecule in our DFT code, with a search for lower electronic states, 3 runs (4 to 8 atoms): 9 to 28 s each on 8 vCPUs (AMD EPYC, AMD EPYC 9755).", "RPBE single point of a molecule in our DFT code, with a search for lower electronic states, 3 runs (4 to 8 atoms): 6 to 10 s each on 8 vCPUs (AMD EPYC, AMD EPYC 9755).", "HSE06-D3(BJ) single point of a molecule in our DFT code, with a search for lower electronic states, 3 runs (4 to 8 atoms): 11 to 22 s each on 8 vCPUs (AMD EPYC, AMD EPYC 9755).", "rev-vdW-DF2 single point in our DFT code, with a search for lower electronic states, 5 runs (158 to 166 atoms): 93 to 162 s each on 16 vCPUs (AMD EPYC).", "RPBE single point in our DFT code, with a search for lower electronic states, 5 runs (158 to 166 atoms): 78 to 219 s each on 16 vCPUs (AMD EPYC, Intel Xeon).", "HSE06-D3(BJ) single point in our DFT code, with a search for lower electronic states, 4 runs (158 to 166 atoms): 19 to 25 s each on one H200.", "r²SCAN+rVV10 force constants by finite differences in our DFT code, 6 runs (158 to 166 atoms): 589 to 3,756 s each on 16 vCPUs (AMD EPYC, Intel Xeon, Intel Xeon 6975P-C).", "r²SCAN+rVV10 force constants by finite differences in our DFT code, 3 runs (4 to 8 atoms): 83 to 96 s each on 8 vCPUs (AMD EPYC, AMD EPYC 9755).", "HSE06-D3(BJ) single point in our DFT code, with a search for lower electronic states (162 atoms): 1,437 s on 16 vCPUs (Intel Xeon).", "rev-vdW-DF2 single points on 2 structures in our DFT code, with a search for lower electronic states (166 atoms): 349 s on 16 vCPUs (AMD EPYC).", "RPBE single points on 2 structures in our DFT code, with a search for lower electronic states (166 atoms): 380 s on 16 vCPUs (Intel Xeon).", "HSE06-D3(BJ) single points on 2 structures in our DFT code, with a search for lower electronic states (166 atoms): 1,166 s on 16 vCPUs (AMD EPYC)."]}